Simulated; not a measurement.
{"formula": "KNaHfF6", "space_group": "P-31c", "property": "effective masses", "method": {"name": "r²SCAN without spin–orbit coupling or phonons, as the bare bands' conductivity masses, averaged over each edge's carriers at 300 K", "program": "The DFT code and BoltzTraP2 26.3.1", "known_error": "We have no test on bands as narrow as its holes', whose masses depend strongly on the functional, and whose real carriers often hop as small polarons, while in our tests the electrons' masses of 12 semiconductors were 8% off HSE06's."}, "notes": ["A carrier's mass is the harmonic mean over directions.", "The distance to the next band is the least at one k-point, among the states within 0.1 eV of the edge.", "A density-of-states mass gives the effective density of states at 300 K, and can lie under the conductivity mass where a band isn't parabolic.", "Values are capped at 50 mₑ. A heavier mass is only rough, and the interpolation's noise can make it far too light.", "The remaining notes are on the crystal's structure and ground state.", "The gap of a halide in r²SCAN is typically 25 to 35% too narrow, by our tests."], "values": {"electron_mass_mₑ": 0.64, "electron_masses_by_direction_mₑ": {"in the ab plane": 0.63, "along c": 0.67}, "electron_density_of_states_mass_mₑ": 0.64, "effective_density_of_conduction_states_at_300_K_per_cm3": 1.3e+19, "conduction_bottom_at": "Γ", "distance_to_the_next_conduction_band_eV": 0.56, "hole_mass_mₑ": "over 50", "hole_masses_by_direction_mₑ": {"in the ab plane": 48, "along c": "over 50"}, "hole_density_of_states_mass_mₑ": 44, "effective_density_of_valence_states_at_300_K_per_cm3": 7.4e+21, "valence_top_at": "M", "distance_to_the_next_valence_band_eV": 0.0}, "structure": {"cell": {"a": 5.802, "c": 10.767}, "sites": [["K", "2b", 0, 0, 0], ["Na", "2c", "1/3", "2/3", 0.25], ["Hf", "2d", "2/3", "1/3", 0.25], ["F", "12i", 0.0369, 0.3898, 0.6464]], "relaxed_in": "r²SCAN", "starting_structure": "a calculated one from the Alexandria database"}, "ground_state": {"method": "r²SCAN", "program": "dft", "energy_above_hull_meV_per_atom": 32, "magnetic_order": "none"}, "notes_on_the_results": {"notes": ["Holes, whose edge lies at M: 48.4 mₑ in the ab plane and 81 along c, with a harmonic mean of 56. Their density-of-states mass, with all bands and valleys, is 44.3 mₑ. At the edge's own wavevector, the next band lies 0.02 eV lower. Among the states within 0.1 eV of the edge, that vertical distance falls to zero."]}, "run_times": {"this_property": ["r²SCAN single point with band energies (18 atoms, 48 k-points, bands at 28 k-points): 26 s on 4 vCPUs (Intel Xeon).", "r²SCAN single point with band energies, 4 runs (18 atoms, 48 k-points): from 10 s (bands at 70 k-points) to 32 s (bands at 320 k-points) on 16 vCPUs, summing to 74 s.", "BoltzTraP2, band interpolation and Boltzmann transport (18 atoms, 18 bands, 99 irreducible k-points): 9 s on 4 vCPUs (Intel Xeon).", "Together these used 22 vCPU-minutes."]}}